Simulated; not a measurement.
{"formula": "RbNaCd2Sb2", "space_group": "P-3m1", "property": "electric field gradients and quadrupole couplings", "method": {"name": "r²SCAN+rVV10", "program": "dft", "known_error": "In our tests on 74 crystals, 83 quadrupole couplings of various elements lay typically 10% from the measured ones, and within 25% four times in five, though small ones can be far off."}, "notes": ["The gradients are for atoms at rest. Vzz is the tensor's principal value of largest size. A coupling is the size of eQVzz/h, for the isotope's tabulated quadrupole moment Q (Stone, IAEA, INDC(NDS)-0833, 2021).", "Spin–orbit coupling is left out, which can move the gradients at and beside Sb. In our tests it moved some heavy elements' by next to nothing, and Bi's in Bi₂Se₃ by over half."], "caution": "The crystal's structure or ground state is in some doubt; see the notes after the results.", "values": {"sites": {"Rb": {"Vzz_1e21_V_per_m2": -0.64, "asymmetry": 0.0, "isotope": "87Rb", "quadrupole_coupling_size_MHz": 2.07, "highest_NQR_line_MHz": 1.04}, "Na": {"Vzz_1e21_V_per_m2": 0.122, "asymmetry": 0.0, "isotope": "23Na", "quadrupole_coupling_size_MHz": 0.308, "highest_NQR_line_MHz": 0.154}, "Cd": {"Vzz_1e21_V_per_m2": 12.3, "asymmetry": 0.0}, "Sb": {"Vzz_1e21_V_per_m2": -13.9, "asymmetry": 0.0, "Vzz_axis": "along c", "isotope": "121Sb", "quadrupole_coupling_size_MHz": 183, "highest_NQR_line_MHz": 54.8}}}, "structure": {"cell": {"a": 4.839, "c": 9.008}, "sites": [["Rb", "1a", 0, 0, 0], ["Na", "1b", 0, 0, 0.5], ["Cd", "2d", "1/3", "2/3", 0.3437], ["Sb", "2d", "1/3", "2/3", 0.7212]], "relaxed_in": "r²SCAN+rVV10", "starting_structure": "a calculated one from the Alexandria database"}, "ground_state": {"method": "r²SCAN+rVV10", "program": "dft", "energy_above_hull_meV_per_atom": 18, "magnetic_order": "none"}, "notes_on_the_results": {"notes": ["By Löwdin's projections, Sb's p orbital along the axis of Vzz holds 1.64 electrons, and the two across it 1.48 each on average. These counts move charge from anions to cations, so they compare only between sites with like neighbours, and to about 0.03 electron. In our tests an imbalance of under 0.2 electron followed the gradient poorly.", "The remaining notes are on the crystal's structure and ground state.", "In r²SCAN+rVV10, a gap as narrow as this crystal's is often half the real one, or less."]}, "run_times": {"this_property": ["r²SCAN+rVV10 single point with electric field gradients, 2 runs (6 atoms): 10 s (1,183 k-points) and 24 s (2,601 k-points) on 16 vCPUs (Intel Xeon).", "r²SCAN+rVV10 single point (6 atoms, 576 k-points): 29 s on 4 vCPUs (Intel Xeon).", "Together these used 11 vCPU-minutes."]}}